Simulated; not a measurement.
{"formula": "Ca2ScWO6", "space_group": "C2/m", "property": "lattice thermal conductivity", "of": {"temperature_K": 300}, "method": {"name": "harmonic phonons by finite displacements in r²SCAN+U", "program": "Our DFT code for the forces and phonopy 4.13 for the interpolation, with our own scripts for the force constants and sums", "known_error": "In our tests of r²SCAN, 11 of 136 crystals with a measured structure had an imaginary mode, and in 7 crystals whose lowest mode was at 20i to 73i cm⁻¹, VASP's lay within 9 cm⁻¹ of it."}, "notes": ["Its magnetic state has less symmetry than its space group, as has any distortion that comes with it, which can split modes, and where it makes two kinds of one named point, the softer is listed.", "Wavevectors q are in the reciprocal axes of the conventional cell.", "The values leave out spin–orbit coupling.", "The remaining notes are on the crystal's structure and ground state.", "The gap in r²SCAN+U may be too narrow, but a U on Mo or W can also open a gap in a crystal that is really a metal.", "The magnetic orders were compared without spin–orbit coupling, which is strong on W, and can change which is lowest.", "r²SCAN+U can choose the wrong magnetic order, or give one to a crystal that really has none.", "A U can give moments to a compound with one d electron that really has none, as it does the metal SrVO₃, and VO₂, whose ions really pair."], "caution": "Some of these results are doubtful; see the notes after them.", "values": {"conductivity_W_per_m_K": null}, "structure": {"cell": {"a": 9.564, "b": 5.631, "c": 5.593, "beta": 125.75}, "sites": [["Ca", "4i", 0.2492, 0, 0.7742], ["Sc", "2a", 0, 0, 0], ["W", "2d", 0, 0.5, 0.5], ["O", "4i", 0.2645, 0, 0.3686], ["O", "8j", 0.059, 0.254, 0.805]], "relaxed_in": "r²SCAN+U (U = 3 eV on W)", "starting_structure": "a calculated one from the Alexandria database"}, "ground_state": {"method": "r²SCAN+U", "program": "our DFT code", "energy_above_hull_meV_per_atom": 34, "magnetic_order": "antiferromagnetic"}, "notes_on_the_results": {"notes": ["No conductivity was calculated, since the Boltzmann equation needs every phonon to be real.", "There are imaginary modes at 1 of the 8 wavevectors that were calculated. The lowest calculated mode is 108i cm⁻¹ at the zone-boundary point q = (1, 0, 0). It has 58% of its kinetic energy on O and 42% on Ca. O moves furthest. So the crystal would distort at 0 K, unless zero-point motion prevents it. Heat can make such a structure stable, which harmonic phonons can't show.", "The remaining notes are on the crystal's structure and ground state.", "The lowest calculated mixture of competing phases rests on the fitted energy of W, with which that metal's compounds are usually off by 0.1 eV for each of its atoms, and seldom by over 0.3. Alloys and other metal-rich compounds of W are left out in r²SCAN+U, and one of them might lower the mixture."]}, "run_times": {"this_property": ["Our DFT code, r²SCAN+U single point, 151 runs (spin-polarised): from 22 s (20 atoms, 108 k-points) to 3.5 min (40 atoms, 54 k-points) on 16 vCPUs, summing to 3.7 h.", "Our DFT code, PBEsol+U single point, 4 runs (20 atoms, spin-polarised): from 6 s (24 k-points, light settings) to 15 s (36 k-points) on 4 vCPUs (AMD EPYC), summing to 43 s.", "Our DFT code, PBEsol+U single point (20 atoms, 150 k-points, spin-polarised): 12 s on 16 vCPUs (AMD EPYC).", "Our DFT code, PBEsol+U search for the lowest filling of the orbitals, 2 runs (20 atoms, 12 k-points, spin-polarised, light settings): 4 to 65 s each on 4 vCPUs.", "Our DFT code, PBEsol+U relaxation (20 atoms, 36 k-points, spin-polarised, 7 steps): 23 s on 16 vCPUs (Intel Xeon).", "Our DFT code, PBEsol+U single point with band energies, 2 runs (20 atoms, 150 k-points, spin-polarised): 23 s (bands at 147 k-points) and 26 s (bands at 59 k-points) on 16 vCPUs.", "Our DFT code, PBEsol+U DFPT permittivity and Born charges with their ground state (20 atoms, 64 k-points, further k-points of its own for the field's response, spin-polarised): 3.5 min on 16 vCPUs (Intel Xeon).", "phonopy, phonon spectrum and thermal properties from given force constants (10 atoms): 4 s on 4 vCPUs (AMD EPYC).", "phonopy, phonon density of states from given force constants (10 atoms): 3 s on 4 vCPUs (AMD EPYC).", "Together these used 61 vCPU-hours."]}}